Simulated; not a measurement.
{"material": "amorphous B₀.₆Hf₀.₄O₁.₇ on monolayer MoTe₂", "family": "amorphous insulators on monolayer channels", "design": {"channel": "MoTe2", "host": "B", "guest": "Hf", "share": 0.4, "nitrogen": 0}, "what": "one periodic stack of amorphous B₀.₆Hf₀.₄O₁.₇ and monolayer MoTe₂, with two interfaces", "formula": "Hf24Mo12B36H8O106Te24", "method": "A stack is periodic, with one perfect trigonal prismatic sheet of 12 formula units between the two faces of a film of the insulator. The film was melted and quenched alone by the learned potential PET-MAD, with every mass set to 25 u, and four hydrogens on each face, which extra anions balance (two H₂O in an oxide). Restraints kept it within 21 Å, the anions apart, and each hydrogen on an anion near its face. That potential, with D3's dispersion, laid the sheet on the film and set the stack's height. Then r²SCAN+rVV10 relaxed its atoms for up to about eight steps at Γ, and r²SCAN at one other k-point lined up the sheet and the film's middle by the potentials at their atoms. The insulator's edges are medians over 6 cells of the glass alone, which PET-MAD quenched and r²SCAN relaxed. They are from PBE0 with 1/ε∞ of exact exchange, in one snapshot of PET-MAD's zero-point and 300 K vibrations. The sheet is cut from the 2H crystal, as r²SCAN+rVV10 relaxes that. Its edges are the free sheet's in HSE06, each moved as spin–orbit coupling moves r²SCAN's. The code is our DFT code, but for the crystal, the spin–orbit shifts and the glass's ε∞, which are VASP's.", "check_against_measurements": {"summary": "This method failed its check, against 20 barriers for holes by photoemission on MoS₂ and WS₂ of one or more layers. A change of insulator was 1.31 eV off (root mean square), where 0.5 was allowed and predicting no change gives 1.28. The values were 1.0 eV off, and the worst, one each of TiO₂ and ZnO, 2.5 eV. Three changes of channel on silica were 0.95 eV off, against 0.57. Six conduction edges by internal photoemission were from 0.4 eV too low to 1.4 eV too high. These figures are from before hydrogen was tethered to the anions in the melt. The channel's gap, which the barrier for electrons subtracts, is unchecked, as are the density, the permittivity and the bonds.", "properties": {}}, "caveats": ["The barriers rest on the dipoles of the film's faces, which the potential and the assumed amount of hydrogen set, and the standard errors leave that out. The potential feels no long-range field, and nothing keeps a film unpolarised. So a stack's barriers are for the film's middle, between faces whose own can differ by 2 eV. An insulator that is grown on a sheet may meet it quite differently, and its screening of the sheet's gap isn't included.", "A stack has a gap if r²SCAN gives it over 0.3 eV at its one k-point. The others are averaged in, and the mean is unsound if they are the majority.", "By our own rule, a cell is partly crystallised if its cations' strongest Bragg peak is over half a perfect crystal's. Glassy ones have 0.15 to 0.4 of it, and some lie between.", "The hybrid's gaps of these glasses can miss those of real films by about 2 eV either way. Silica's is 9.9 eV against a measured 8.9 (Afanas'ev and Stesmans, 2000).", "The quick quench leaves defects in some films, such as molecules of water, or silicon with under four anions."], "this_stack": {"electron_barrier_ev": 1.653, "hole_barrier_ev": 4.861, "r2scan_gap_at_one_k_point_ev": 1.517}, "mean_of_all_stacks": {"electron_barrier_ev": 2.137, "hole_barrier_ev": 4.378, "percent_with_a_gap": 100.0}, "partly_crystallised": false, "strongest_bragg_peak_of_the_cations": 0.146, "closest_pair_across_without_hydrogen": {"atoms": "Te–O", "angstrom": 3.19}, "hydrogens_on_no_anion": 0, "oxygens_with_two_or_more_hydrogens": 0, "quench_ps": 14.7, "structure_from_learned_potential": {"lattice_angstrom": [[12.271, 0.0, 0.0], [-6.135, 10.627, 0.0], [0.0, 0.0, 26.799]], "sites_fractional": [["Mo", 0.1627, 0.6593, 0.0649], ["Te", 0.8299, 0.3274, 0.9964], ["Te", 0.8301, 0.3261, 0.1301], ["Mo", 0.3304, 0.9924, 0.0644], ["Te", 0.9969, 0.6603, 0.9974], ["Te", 0.9959, 0.6594, 0.1318], ["Mo", 0.1653, 0.1611, 0.0636], ["Te", 0.8316, 0.8267, 0.9968], ["Te", 0.8288, 0.8265, 0.1302], ["Mo", 0.33, 0.4928, 0.0634], ["Te", 0.9978, 0.1598, 0.9962], ["Te", 0.9979, 0.1619, 0.129], ["Mo", 0.4964, 0.8258, 0.0637], ["Te", 0.1641, 0.495, 0.9964], ["Te", 0.1636, 0.4924, 0.1311], ["Mo", 0.4969, 0.3266, 0.0636], ["Te", 0.1639, 0.9923, 0.9978], ["Te", 0.1643, 0.9943, 0.1313], ["Mo", 0.6632, 0.6594, 0.0633], ["Te", 0.3311, 0.3266, 0.9961], ["Te", 0.3312, 0.3273, 0.131], ["Mo", 0.83, 0.9933, 0.0632], ["Te", 0.497, 0.6597, 0.9965], ["Te", 0.4959, 0.6585, 0.1301], ["Mo", 0.6634, 0.1589, 0.063], ["Te", 0.3276, 0.824, 0.9977], ["Te", 0.3306, 0.826, 0.1313], ["Mo", 0.8295, 0.4939, 0.0639], ["Te", 0.4959, 0.1585, 0.9966], ["Te", 0.4981, 0.1597, 0.1303], ["Mo", 0.9973, 0.8268, 0.0645], ["Te", 0.6632, 0.4932, 0.9962], ["Te", 0.6624, 0.4932, 0.1309], ["Mo", 0.9978, 0.3281, 0.0628], ["Te", 0.6628, 0.9915, 0.9961], ["Te", 0.6635, 0.993, 0.1304], ["O", 0.1767, 0.0821, 0.5703], ["B", 0.6819, 0.3509, 0.5011], ["O", 0.4396, 0.7712, 0.238], ["O", 0.7356, 0.7495, 0.7942], ["O", 0.5548, 0.2828, 0.4945], ["O", 0.9248, 0.4942, 0.3484], ["O", 0.6202, 0.0797, 0.529], ["O", 0.1692, 0.2629, 0.8192], ["B", 0.7223, 0.5493, 0.4598], ["O", 0.5216, 0.8349, 0.3937], ["O", 0.9495, 0.7874, 0.813], ["O", 0.8091, 0.6707, 0.4522], ["O", 0.8323, 0.66, 0.7451], ["O", 0.4425, 0.2611, 0.8194], ["B", 0.7762, 0.4636, 0.6591], ["O", 0.5286, 0.1168, 0.2984], ["O", 0.2848, 0.7018, 0.7701], ["Hf", 0.9387, 0.1347, 0.4824], ["O", 0.7528, 0.2997, 0.5205], ["Hf", 0.648, 0.1477, 0.6608], ["Hf", 0.7856, 0.8902, 0.2781], ["B", 0.5622, 0.8227, 0.2507], ["O", 0.4663, 0.9201, 0.8971], ["Hf", 0.0395, 0.1284, 0.7799], ["B", 0.8431, 0.736, 0.7867], ["Hf", 0.171, 0.1493, 0.6461], ["O", 0.6993, 0.812, 0.4097], ["O", 0.671, 0.6937, 0.8946], ["O", 0.4565, 0.9355, 0.7919], ["B", 0.7107, 0.942, 0.6572], ["O", 0.8359, 0.207, 0.6417], ["B", 0.1847, 0.9908, 0.7342], ["B", 0.46, 0.1931, 0.6374], ["O", 0.4549, 0.8891, 0.56], ["O", 0.8967, 0.0263, 0.232], ["O", 0.2846, 0.2011, 0.3182], ["O", 0.2207, 0.0471, 0.6898], ["O", 0.8525, 0.1858, 0.5391], ["O", 0.8922, 0.6297, 0.2983], ["O", 0.5221, 0.0311, 0.7168], ["O", 0.3931, 0.6481, 0.8733], ["O", 0.5279, 0.2305, 0.6797], ["O", 0.5181, 0.2922, 0.2345], ["O", 0.0919, 0.1441, 0.3566], ["B", 0.0926, 0.4152, 0.4377], ["O", 0.9473, 0.5553, 0.5732], ["B", 0.7336, 0.544, 0.7428], ["B", 0.8475, 0.7092, 0.2943], ["O", 0.2667, 0.6687, 0.5765], ["O", 0.7383, 0.2425, 0.725], ["O", 0.3282, 0.0396, 0.8369], ["O", 0.3061, 0.1831, 0.5041], ["B", 0.3474, 0.7763, 0.2676], ["O", 0.5299, 0.1527, 0.7897], ["O", 0.6056, 0.4955, 0.436], ["O", 0.7307, 0.4953, 0.354], ["O", 0.4189, 0.9472, 0.402], ["B", 0.3535, 0.2383, 0.3602], ["O", 0.8828, 0.9326, 0.4985], ["O", 0.7514, 0.4764, 0.4901], ["O", 0.1415, 0.439, 0.7246], ["O", 0.9323, 0.0435, 0.4163], ["O", 0.9066, 0.8119, 0.2606], ["B", 0.1566, 0.1552, 0.3136], ["O", 0.7141, 0.7543, 0.5389], ["Hf", 0.3147, 0.5833, 0.7268], ["O", 0.1032, 0.1759, 0.5112], ["B", 0.0659, 0.8733, 0.3838], ["O", 0.6183, 0.9681, 0.6405], ["O", 0.6225, 0.9094, 0.2907], ["B", 0.6278, 0.7903, 0.5517], ["B", 0.9282, 0.4243, 0.3877], ["Hf", 0.5439, 0.3114, 0.7484], ["O", 0.7496, 0.3594, 0.6312], ["O", 0.9014, 0.1994, 0.749], ["O", 0.4946, 0.123, 0.6066], ["O", 0.2094, 0.7853, 0.8532], ["O", 0.2104, 0.4875, 0.4568], ["O", 0.7093, 0.4569, 0.7028], ["B", 0.8362, 0.8512, 0.5385], ["O", 0.2335, 0.8901, 0.5794], ["O", 0.1447, 0.2993, 0.6268], ["O", 0.1016, 0.6635, 0.5085], ["Hf", 0.4425, 0.3257, 0.4515], ["O", 0.6446, 0.4864, 0.7787], ["Hf", 0.3498, 0.3614, 0.8037], ["O", 0.878, 0.0087, 0.8104], ["O", 0.0981, 0.1915, 0.7107], ["O", 0.4408, 0.7676, 0.6987], ["O", 0.5283, 0.4735, 0.2824], ["Hf", 0.8646, 0.8437, 0.4304], ["B", 0.4334, 0.8481, 0.4207], ["O", 0.3684, 0.779, 0.4599], ["B", 0.1899, 0.1505, 0.5271], ["B", 0.8454, 0.5348, 0.3346], ["O", 0.7396, 0.7037, 0.3116], ["O", 0.8227, 0.3199, 0.4049], ["Hf", 0.3529, 0.8597, 0.7277], ["O", 0.445, 0.3572, 0.3715], ["O", 0.2775, 0.4506, 0.5359], ["O", 0.9133, 0.8717, 0.5784], ["O", 0.9958, 0.0129, 0.6455], ["O", 0.3665, 0.2095, 0.619], ["Hf", 0.0191, 0.2962, 0.685], ["B", 0.9677, 0.6258, 0.6164], ["O", 0.1232, 0.0201, 0.771], ["O", 0.5387, 0.7253, 0.586], ["B", 0.0363, 0.5623, 0.537], ["B", 0.1989, 0.8165, 0.6217], ["B", 0.2768, 0.4478, 0.4856], ["B", 0.425, 0.1415, 0.8194], ["B", 0.5211, 0.3812, 0.2573], ["O", 0.0433, 0.4537, 0.539], ["B", 0.7801, 0.1779, 0.7528], ["O", 0.2118, 0.8988, 0.75], ["O", 0.5237, 0.6472, 0.37], ["O", 0.7654, 0.1457, 0.4598], ["O", 0.6841, 0.0752, 0.7803], ["B", 0.7592, 0.1918, 0.4118], ["B", 0.7411, 0.1723, 0.5109], ["B", 0.5803, 0.7605, 0.3925], ["O", 0.6419, 0.8982, 0.5285], ["O", 0.0453, 0.4725, 0.408], ["O", 0.7813, 0.9261, 0.6213], ["Hf", 0.3744, 0.7955, 0.8442], ["O", 0.7277, 0.9275, 0.7064], ["O", 0.0767, 0.7286, 0.6299], ["O", 0.2273, 0.7065, 0.2492], ["O", 0.8754, 0.0154, 0.3316], ["Hf", 0.5402, 0.9914, 0.3353], ["O", 0.4448, 0.4637, 0.8605], ["B", 0.9988, 0.1289, 0.2517], ["Hf", 0.1966, 0.4753, 0.5938], ["O", 0.0079, 0.244, 0.2556], ["Hf", 0.4238, 0.7624, 0.623], ["O", 0.3972, 0.3225, 0.735], ["O", 0.9502, 0.8361, 0.3655], ["O", 0.0841, 0.9101, 0.4348], ["O", 0.0994, 0.9772, 0.8816], ["Hf", 0.275, 0.9814, 0.4209], ["B", 0.5749, 0.957, 0.5397], ["O", 0.1719, 0.889, 0.3611], ["O", 0.6911, 0.1096, 0.3766], ["O", 0.3505, 0.4095, 0.462], ["O", 0.0307, 0.4291, 0.6332], ["Hf", 0.1395, 0.8908, 0.8288], ["B", 0.9645, 0.0701, 0.3667], ["O", 0.6444, 0.7958, 0.2278], ["Hf", 0.8823, 0.3393, 0.5859], ["O", 0.0244, 0.2896, 0.4457], ["O", 0.4111, 0.5393, 0.7733], ["O", 0.8706, 0.5823, 0.6492], ["Hf", 0.5944, 0.5375, 0.3526], ["O", 0.3146, 0.9657, 0.4934], ["O", 0.5564, 0.8016, 0.8166], ["O", 0.2923, 0.8311, 0.6537], ["Hf", 0.2819, 0.7889, 0.5204], ["Hf", 0.7157, 0.9081, 0.7795], ["O", 0.1031, 0.1215, 0.2677], ["Hf", 0.5524, 0.6388, 0.8384], ["B", 0.8978, 0.9357, 0.6173], ["O", 0.3231, 0.5708, 0.6483], ["O", 0.3786, 0.8451, 0.3089], ["B", 0.5506, 0.0507, 0.7706], ["Hf", 0.3419, 0.0743, 0.5571], ["O", 0.34, 0.162, 0.4019], ["H", 0.993, 0.8435, 0.2512], ["H", 0.5212, 0.1719, 0.2744], ["H", 0.1676, 0.7073, 0.2723], ["H", 0.9314, 0.2422, 0.246], ["H", 0.7563, 0.7599, 0.8896], ["H", 0.1689, 0.0551, 0.8932], ["H", 0.3347, 0.5701, 0.889], ["H", 0.45, 0.9891, 0.8975]]}, "structure_after_r2scan": {"lattice_angstrom": [[12.271, 0.0, 0.0], [-6.135, 10.627, 0.0], [0.0, 0.0, 26.799]], "sites_fractional": [["Mo", 0.1801, 0.6346, 0.0606], ["Te", 0.8487, 0.3053, 0.9923], ["Te", 0.8492, 0.3034, 0.1261], ["Mo", 0.3473, 0.97, 0.0592], ["Te", 0.0149, 0.6373, 0.9933], ["Te", 0.0144, 0.6368, 0.1277], ["Mo", 0.1845, 0.1371, 0.0587], ["Te", 0.8516, 0.8054, 0.994], ["Te", 0.8492, 0.8053, 0.1268], ["Mo", 0.3463, 0.4693, 0.0593], ["Te", 0.0162, 0.1378, 0.9922], ["Te", 0.0193, 0.1407, 0.1249], ["Mo", 0.5162, 0.8049, 0.06], ["Te", 0.1829, 0.4725, 0.9916], ["Te", 0.1817, 0.4695, 0.1277], ["Mo", 0.5171, 0.3068, 0.0595], ["Te", 0.1819, 0.9694, 0.9917], ["Te", 0.1839, 0.9724, 0.1273], ["Mo", 0.6828, 0.6365, 0.0599], ["Te", 0.35, 0.305, 0.9917], ["Te", 0.349, 0.3042, 0.1265], ["Mo", 0.8487, 0.9721, 0.0599], ["Te", 0.5156, 0.637, 0.9936], ["Te", 0.5136, 0.6353, 0.1265], ["Mo", 0.6829, 0.1362, 0.0589], ["Te", 0.3457, 0.7999, 0.9938], ["Te", 0.348, 0.8042, 0.1267], ["Mo", 0.8469, 0.471, 0.06], ["Te", 0.5158, 0.1387, 0.9932], ["Te", 0.516, 0.1373, 0.1259], ["Mo", 0.018, 0.8056, 0.0604], ["Te", 0.6829, 0.4724, 0.9918], ["Te", 0.6816, 0.4711, 0.1277], ["Mo", 0.0177, 0.307, 0.0587], ["Te", 0.6824, 0.9693, 0.9918], ["Te", 0.6821, 0.972, 0.127], ["O", 0.1617, 0.0792, 0.5714], ["B", 0.6736, 0.3499, 0.502], ["O", 0.4258, 0.7545, 0.244], ["O", 0.7466, 0.7777, 0.79], ["O", 0.5468, 0.2813, 0.494], ["O", 0.9229, 0.5008, 0.3528], ["O", 0.6153, 0.0796, 0.5304], ["O", 0.1958, 0.2831, 0.8224], ["B", 0.7147, 0.5481, 0.4606], ["O", 0.513, 0.8315, 0.3953], ["O", 0.9489, 0.7898, 0.8097], ["O", 0.8031, 0.669, 0.4525], ["O", 0.8271, 0.6764, 0.7394], ["O", 0.4565, 0.277, 0.8253], ["B", 0.7655, 0.4742, 0.6556], ["O", 0.5127, 0.1188, 0.3051], ["O", 0.297, 0.7061, 0.7729], ["Hf", 0.9315, 0.1354, 0.4827], ["O", 0.7449, 0.2995, 0.5215], ["Hf", 0.6241, 0.1492, 0.6578], ["Hf", 0.7785, 0.8909, 0.2766], ["B", 0.5501, 0.8136, 0.2538], ["O", 0.4848, 0.9479, 0.8938], ["Hf", 0.0696, 0.1238, 0.7939], ["B", 0.8445, 0.751, 0.7823], ["Hf", 0.1609, 0.1504, 0.6506], ["O", 0.6888, 0.8082, 0.4144], ["O", 0.6992, 0.7396, 0.8914], ["O", 0.4523, 0.9449, 0.7914], ["B", 0.6979, 0.952, 0.6557], ["O", 0.797, 0.1955, 0.6373], ["B", 0.1769, 0.9721, 0.7268], ["B", 0.4441, 0.2018, 0.636], ["O", 0.4481, 0.8866, 0.5584], ["O", 0.8896, 0.0274, 0.2323], ["O", 0.2755, 0.1999, 0.3198], ["O", 0.2097, 0.0263, 0.6819], ["O", 0.8482, 0.1886, 0.5391], ["O", 0.8917, 0.636, 0.3024], ["O", 0.511, 0.0352, 0.7155], ["O", 0.4097, 0.671, 0.8748], ["O", 0.5125, 0.2389, 0.6776], ["O", 0.5032, 0.2787, 0.2376], ["O", 0.0816, 0.1363, 0.3578], ["B", 0.085, 0.4134, 0.4408], ["O", 0.9463, 0.556, 0.5755], ["B", 0.7337, 0.557, 0.7397], ["B", 0.8453, 0.714, 0.2971], ["O", 0.2594, 0.6677, 0.5785], ["O", 0.7072, 0.259, 0.7229], ["O", 0.3166, 0.0516, 0.8295], ["O", 0.2918, 0.1813, 0.5046], ["B", 0.3352, 0.7657, 0.2717], ["O", 0.5232, 0.1595, 0.7885], ["O", 0.5981, 0.4951, 0.437], ["O", 0.7278, 0.4992, 0.3569], ["O", 0.4132, 0.947, 0.4037], ["B", 0.3462, 0.2379, 0.3612], ["O", 0.8827, 0.9351, 0.501], ["O", 0.7426, 0.4762, 0.4921], ["O", 0.1613, 0.4487, 0.732], ["O", 0.923, 0.0407, 0.4176], ["O", 0.904, 0.8164, 0.2637], ["B", 0.1472, 0.1532, 0.3142], ["O", 0.7132, 0.7571, 0.5406], ["Hf", 0.3348, 0.5947, 0.7298], ["O", 0.0945, 0.1844, 0.5153], ["B", 0.0587, 0.8728, 0.387], ["O", 0.5964, 0.9628, 0.6382], ["O", 0.6131, 0.9098, 0.2911], ["B", 0.6236, 0.79, 0.5518], ["B", 0.9222, 0.4266, 0.3912], ["Hf", 0.5559, 0.3214, 0.7476], ["O", 0.739, 0.3701, 0.6284], ["O", 0.8868, 0.242, 0.744], ["O", 0.4783, 0.1291, 0.6049], ["O", 0.2159, 0.8021, 0.8521], ["O", 0.2002, 0.4831, 0.4623], ["O", 0.6965, 0.4718, 0.6978], ["B", 0.8346, 0.8557, 0.5414], ["O", 0.2258, 0.887, 0.581], ["O", 0.1522, 0.3067, 0.6341], ["O", 0.0952, 0.6577, 0.5091], ["Hf", 0.4349, 0.3267, 0.4524], ["O", 0.6606, 0.495, 0.7794], ["Hf", 0.3764, 0.3853, 0.8092], ["O", 0.8894, 0.0492, 0.8051], ["O", 0.0997, 0.1901, 0.72], ["O", 0.4475, 0.773, 0.6991], ["O", 0.529, 0.4707, 0.2824], ["Hf", 0.8561, 0.8427, 0.4329], ["B", 0.4257, 0.8463, 0.4218], ["O", 0.358, 0.7766, 0.4605], ["B", 0.1778, 0.1521, 0.5292], ["B", 0.8436, 0.5408, 0.3382], ["O", 0.7356, 0.7052, 0.314], ["O", 0.8155, 0.3185, 0.4043], ["Hf", 0.3543, 0.8572, 0.7284], ["O", 0.4367, 0.3577, 0.3725], ["O", 0.2733, 0.4508, 0.5407], ["O", 0.9077, 0.8802, 0.5829], ["O", 0.9799, 0.0329, 0.6468], ["O", 0.3499, 0.2162, 0.6182], ["Hf", 0.0351, 0.3086, 0.6968], ["B", 0.965, 0.629, 0.6174], ["O", 0.1193, 0.0053, 0.7626], ["O", 0.5308, 0.7216, 0.5843], ["B", 0.0332, 0.5593, 0.5393], ["B", 0.1971, 0.8153, 0.6237], ["B", 0.2706, 0.4469, 0.4903], ["B", 0.4228, 0.1539, 0.8186], ["B", 0.5147, 0.3735, 0.2584], ["O", 0.0395, 0.4509, 0.5435], ["B", 0.7641, 0.204, 0.7489], ["O", 0.2021, 0.8816, 0.7461], ["O", 0.5189, 0.6473, 0.3701], ["O", 0.7578, 0.146, 0.4604], ["O", 0.6788, 0.0942, 0.7766], ["B", 0.7519, 0.1902, 0.4121], ["B", 0.7358, 0.1734, 0.5118], ["B", 0.5723, 0.7582, 0.3944], ["O", 0.6375, 0.898, 0.5284], ["O", 0.0363, 0.4745, 0.4144], ["O", 0.7658, 0.929, 0.6206], ["Hf", 0.3864, 0.8164, 0.8476], ["O", 0.7237, 0.9516, 0.7049], ["O", 0.0766, 0.7251, 0.6331], ["O", 0.214, 0.6906, 0.2562], ["O", 0.8632, 0.0095, 0.3333], ["Hf", 0.5314, 0.99, 0.3358], ["O", 0.4767, 0.4956, 0.8635], ["B", 0.9917, 0.1322, 0.2509], ["Hf", 0.1907, 0.4749, 0.5982], ["O", 0.9996, 0.2469, 0.2539], ["Hf", 0.4217, 0.7644, 0.6229], ["O", 0.4075, 0.335, 0.7396], ["O", 0.9436, 0.8381, 0.3687], ["O", 0.0793, 0.912, 0.4376], ["O", 0.088, 0.0214, 0.8567], ["Hf", 0.2698, 0.982, 0.4218], ["B", 0.5695, 0.956, 0.5396], ["O", 0.1634, 0.8847, 0.3641], ["O", 0.6842, 0.1068, 0.3773], ["O", 0.3465, 0.4128, 0.4657], ["O", 0.0192, 0.4137, 0.6383], ["Hf", 0.1414, 0.8955, 0.8234], ["B", 0.9538, 0.0642, 0.3675], ["O", 0.633, 0.7877, 0.2311], ["Hf", 0.8711, 0.3368, 0.5892], ["O", 0.0191, 0.286, 0.4435], ["O", 0.4408, 0.5624, 0.7749], ["O", 0.8646, 0.5921, 0.6477], ["Hf", 0.5896, 0.5377, 0.3519], ["O", 0.304, 0.9638, 0.4947], ["O", 0.5678, 0.8291, 0.8155], ["O", 0.2936, 0.8313, 0.6542], ["Hf", 0.2737, 0.7865, 0.5216], ["Hf", 0.7246, 0.9368, 0.7777], ["O", 0.0958, 0.1261, 0.2684], ["Hf", 0.5699, 0.6697, 0.8405], ["B", 0.8856, 0.9467, 0.6191], ["O", 0.3213, 0.5751, 0.6508], ["O", 0.3701, 0.8456, 0.3104], ["B", 0.5431, 0.0593, 0.7691], ["Hf", 0.3235, 0.0705, 0.5576], ["O", 0.3345, 0.1618, 0.4028], ["H", 0.9859, 0.8434, 0.2499], ["H", 0.5024, 0.1672, 0.2784], ["H", 0.1557, 0.6952, 0.279], ["H", 0.9264, 0.2469, 0.2409], ["H", 0.7858, 0.8045, 0.8895], ["H", 0.1285, 0.0672, 0.8868], ["H", 0.3607, 0.6019, 0.8973], ["H", 0.508, 0.0288, 0.9079]]}, "definitions": "The barrier for holes is the channel's valence edge less the insulator's, and that for electrons is the insulator's conduction edge less the channel's. By our own rule, the glass's valence edge passes over one filled level for every 20 anions, which in oxides usually puts it 0.2 to 0.7 eV under the highest, and with nitrogen can put it further. Its conduction edge passes over up to as many empty levels that are spread over fewer than ten atoms.", "run_times": ["r²SCAN and HSE06 on the channel in our DFT code, 2 runs (3 to 12 atoms): 17 to 235 s each on 16 vCPUs (AMD EPYC, Intel Xeon).", "melt, quench and vibrations of the glass with PET-MAD, 6 runs (116 atoms): 936 to 1,379 s each on 4 vCPUs (Intel Xeon).", "r²SCAN relaxation of the glass in our DFT code, 6 runs (116 atoms): 225 to 926 s each on 16 vCPUs (AMD EPYC).", "levels of the glass in our DFT code, once with HSE06 and twice with dielectric-dependent PBE0, 6 runs (116 atoms): 407 to 708 s each on 16 vCPUs (AMD EPYC, Intel Xeon).", "melt and quench of the film with PET-MAD, 16 runs (174 atoms): 967 to 1,529 s each on 4 vCPUs (Intel Xeon).", "relaxation of the sheet on the film with PET-MAD and D3, 16 runs (210 atoms): 500 to 803 s each on 4 vCPUs (AMD EPYC).", "r²SCAN+rVV10 relaxation of the stack in our DFT code, 16 runs (210 atoms): 131 to 244 s each on 16 vCPUs (AMD EPYC)."]}